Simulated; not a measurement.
{"formula": "Sc2H", "space_group": "Pna2_1", "property": "orbital make-up of the electronic states", "method": {"name": "r²SCAN, with Löwdin's projections of the states", "program": "our DFT code", "known_error": "In our tests on 61 crystals, our DFT code and VASP agreed within 0.05 eV on a centre and 1 point on a share nine times in ten, but another choice of orbitals often changes a share by 10 to 60% of itself, and typically moves a centre by 0.1 eV, or by 0.3 for an early metal's d and 0.7 for a metal's p."}, "notes": ["Our DFT code projects the states on free atoms' orbitals, made orthogonal by Löwdin's method, and our own script averages over energy, so counts and shares are approximate.", "A shell's centre is the mean energy of the middle 80% of its filled states, over all its element's atoms, and its marks are the means around their 10% and 90% points. Its count includes its share of the bonds, so a formally empty shell has one too.", "Energies are from the Fermi level, and states are counted down to −12 eV, or −17 for Sc 3d. A shell may have gaps between its marks, so its centre is a mean and needn't be a level. Weight in a distant band can pull a mark far out, and the centre too.", "Densities of states are of both spins, and are converged to about 5%, except beside narrow peaks and in dips. Those at the Fermi level are averaged over about 0.1 eV, so beside a steep edge they take in its tail.", "The rest of the states lies in shells that aren't named, such as most elements' outer s, or in no orbital, as between the atoms. Most metals' empty p shells aren't projected on, so their neighbours' counts and shares take in part of that weight.", "The d shell of Sc is wide enough to take in part of the neighbours' states, so its weight in the filled states and at the Fermi level can be too high."], "caution": "The crystal's structure or ground state is in some doubt; see the notes after the results.", "values": {"filled_shells": {"Sc 3d": {"electrons_per_atom": 1.9, "centre_eV": -1.12, "lower_mark_eV": -4.2, "upper_mark_eV": -0.2}, "H 1s": {"electrons_per_atom": 1.3, "centre_eV": -6.06, "lower_mark_eV": -6.8, "upper_mark_eV": -3.8}}, "states_at_the_fermi_level_per_eV_per_atom": 0.61, "mean_states_per_eV_per_atom_in_ranges_from_the_fermi_level": {"−1.5 to 0 eV": 0.78, "−0.3 to 0 eV": 0.64, "0 to 0.3 eV": 0.63, "0 to 1.5 eV": 1.05}, "shares_at_the_fermi_level_percent": {"Sc 3d": 87, "H 1s": 1, "the rest": 12}, "states_at_the_fermi_level_per_eV_per_atom_of_its_element": {"Sc 3d": 0.8, "H 1s": 0.01}}, "structure": {"cell": {"a": 5.789, "b": 6.675, "c": 5.332}, "sites": [["Sc", "4a", 0.0813, 0.1229, 0], ["Sc", "4a", 0.084, 0.6264, 0.0225], ["H", "4a", 0.0822, 0.6214, 0.4099]], "relaxed_in": "r²SCAN", "starting_structure": "a calculated one from the Alexandria database"}, "ground_state": {"method": "r²SCAN", "program": "our DFT code", "energy_above_hull_meV_per_atom": 14, "magnetic_order": "ferromagnetic", "kind_of_order_is_decided_in_this_method": false}, "notes_on_the_results": {"notes": ["Within 1.5 eV of the Fermi level the density of states, per eV and atom and averaged over about 0.1 eV, is highest (1.49) at +0.95 eV. Within 1.5 eV of the Fermi level it is lowest (0.44) at the lower end of that range.", "The remaining notes are on the crystal's structure and ground state.", "The magnetic order is undecided, since the lowest states are too close to rank with confidence. DFT often gives a metal weak moments that the real one lacks, so this one's may not be real."]}, "run_times": {"this_property": ["Our DFT code, r²SCAN single point with density of states (12 atoms, 252 k-points, 1,560-point k-mesh for the density of states, spin-polarised): 2.2 min on 16 vCPUs (Intel Xeon)."]}}